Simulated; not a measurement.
{"formula": "Ba2TmCu3O7", "space_group": "Pmmm", "property": "Bader charges", "method": {"name": "r²SCAN, with Bader's analysis of the density", "program": "our DFT code", "known_error": "In our tests on ten compounds of lanthanides with 4f in the core, our DFT code's charge on the lanthanide was 0.03 to 0.08 e higher than VASP's, and no other element's differed by more."}, "notes": ["Sites are numbered by element in the order of the structure's list, and are given only where an element's atoms differ by 0.05 e or more.", "A Bader charge is not an oxidation state: in a salt it's usually smaller, and in an alloy it also counts how the atoms share the space.", "Our own script averages the atoms' charges, and gives any maximum of the density on a bond between two like atoms of a non-metal or metalloid to those atoms.", "Electrons between the atoms, as in an electride, count as an atom's unless the density has a maximum there.", "The remaining notes are on the crystal's structure and ground state.", "Tm is calculated as trivalent, with its 4f electrons held in the core, so their moment and levels are left out. Its PAW file is pslibrary's, regenerated with an added f projector that was set by agreement with VASP.", "Without a U, r²SCAN can turn an insulating oxide or halide with moments into a metal.", "r²SCAN can give a metal moments that are too large, or that the real one lacks, and can choose the wrong order."], "structure": {"cell": {"a": 3.798, "b": 3.854, "c": 11.609}, "sites": [["Ba", "2q", 0, 0, 0.3169], ["Tm", "1a", 0, 0, 0], ["Cu", "1h", 0.5, 0.5, 0.5], ["Cu", "2t", 0.5, 0.5, 0.1425], ["O", "1d", 0.5, 0, 0.5], ["O", "2r", 0, 0.5, 0.1187], ["O", "2s", 0.5, 0, 0.1193], ["O", "2t", 0.5, 0.5, 0.3405]], "relaxed_in": "r²SCAN", "starting_structure": "a calculated one from the Materials Project"}, "values": {"mean_charges_e": {"Ba": 1.55, "Tm": 2.22, "Cu": 1.12, "O": -1.24}, "charges_of_unlike_sites_e": {"Cu1": 1.08, "Cu2": 1.14, "O1": -1.16, "O2": -1.26, "O3": -1.26, "O4": -1.24}, "mean_basin_volumes_Å3": {"Ba": 21.7, "Tm": 11.7, "Cu": 10.3, "O": 12.0}}, "ground_state": {"method": "r²SCAN", "program": "our DFT code", "energy_above_hull_meV_per_atom": 14, "magnetic_order_without_4f_moments": "antiferromagnetic"}, "run_times": {"this_property": ["Our DFT code, r²SCAN single point with Bader charges (26 atoms, 243 k-points, spin-polarised): 55 s on 16 vCPUs (AMD EPYC)."]}}